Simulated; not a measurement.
{"material": "amorphous Ge₉As₅Sb₅Se₈₁", "nominal_atomic_percent": {"As": 5.0, "Ge": 9.0, "Sb": 5.0, "Se": 81.0}, "how_its_cells_were_made": "A learned potential (a NEP) cooled 6 melts of about 100 atoms (starting temperature 1200 K) at 0.7 K/ps, under 0.3 GPa, and another, PET-MAD, annealed them. VASP, in r²SCAN+rVV10 without spin, then relaxed each glass's atoms and volume at 0 K. The melts were cooled under a load, which was chosen to bring six trial glasses near their measured densities. So fast a quench leaves more disorder than a real glass has, and the composition may really crystallise or unmix.", "cell": "Number 5 of 6. One cell's values scatter about the glass's.", "atoms_in_the_cell": {"As": 5, "Ge": 9, "Sb": 5, "Se": 81}, "structure": {"method": "A learned potential's quench, last relaxed in r²SCAN+rVV10 by our DFT code.", "cubic_cell_side_angstrom": 14.521, "positions_angstrom": {"As": [[13.74, 11.54, 10.06], [2.99, 11.99, 7.34], [7.26, 3.43, 14.0], [3.83, 8.67, 7.24], [3.71, 8.56, 14.51]], "Ge": [[8.89, 0.44, 0.36], [7.34, 14.22, 11.66], [0.37, 7.44, 0.28], [13.95, 10.41, 13.01], [6.4, 1.71, 8.84], [5.77, 6.29, 12.78], [8.56, 7.5, 6.13], [0.73, 4.54, 13.85], [4.67, 2.11, 5.86]], "Sb": [[9.79, 2.27, 10.44], [12.18, 6.34, 5.89], [12.11, 14.09, 8.57], [1.87, 5.33, 6.7], [7.78, 5.61, 8.83]], "Se": [[1.97, 8.52, 1.66], [9.96, 6.61, 0.67], [12.12, 2.05, 9.35], [14.07, 5.39, 1.19], [9.57, 14.21, 10.91], [6.12, 12.48, 10.55], [4.82, 3.26, 7.95], [5.01, 10.71, 7.77], [14.02, 7.7, 4.62], [3.88, 8.52, 4.82], [0.48, 9.67, 11.03], [4.19, 2.74, 0.55], [9.04, 12.26, 4.01], [2.38, 12.59, 9.59], [7.29, 8.09, 8.04], [11.45, 7.19, 2.38], [4.25, 4.87, 11.55], [12.95, 8.76, 14.38], [12.29, 0.5, 13.69], [5.42, 9.69, 1.26], [8.7, 5.15, 6.45], [0.48, 6.88, 8.34], [4.7, 11.92, 1.13], [10.73, 14.46, 6.35], [10.36, 10.56, 3.05], [14.4, 14.22, 7.37], [5.93, 14.12, 7.8], [6.23, 1.78, 11.2], [0.86, 5.8, 4.35], [4.65, 11.96, 12.32], [4.9, 6.49, 0.46], [0.67, 12.93, 3.88], [4.37, 12.52, 3.37], [9.04, 12.24, 7.85], [2.73, 0.74, 5.68], [0.32, 3.28, 7.09], [7.13, 4.2, 1.82], [11.1, 5.29, 3.76], [7.97, 5.4, 12.76], [12.24, 11.7, 11.97], [1.18, 2.39, 5.07], [4.54, 3.69, 4.13], [9.62, 9.68, 13.36], [12.59, 0.31, 3.65], [12.51, 2.31, 0.67], [1.72, 9.89, 7.25], [4.15, 6.21, 9.62], [0.74, 3.71, 10.5], [0.83, 11.83, 14.34], [10.84, 13.58, 0.33], [8.57, 2.32, 8.13], [13.73, 11.73, 2.52], [1.38, 0.16, 9.12], [5.51, 6.9, 4.4], [8.47, 8.42, 0.49], [11.68, 1.81, 5.31], [10.16, 10.55, 9.05], [10.71, 8.48, 6.06], [2.09, 2.57, 14.01], [6.97, 13.91, 13.97], [8.12, 0.76, 2.62], [1.43, 6.57, 12.85], [3.79, 8.27, 10.68], [8.01, 11.32, 5.89], [12.39, 10.28, 8.41], [10.97, 6.6, 11.47], [9.47, 2.53, 13.9], [9.35, 8.41, 11.45], [10.4, 5.96, 9.29], [12.38, 10.63, 4.2], [1.13, 13.42, 12.6], [6.47, 0.56, 5.69], [13.85, 3.3, 12.33], [14.03, 1.53, 2.3], [7.53, 8.06, 4.06], [8.83, 2.98, 2.87], [2.49, 11.39, 4.11], [13.77, 5.16, 9.32], [5.96, 8.38, 11.62], [3.82, 1.87, 2.69], [3.4, 13.91, 12.87]]}}, "density": {"method": "The volume that VASP's r²SCAN+rVV10 gave after the learned potential's quench.", "known_error": "It was about 4% under the measured density in 32 chalcogenide glasses and films.", "g_per_cm3": 4.36}, "thermal_conductivity": {"method": "Calculated by the harmonic theory of Allen and Feldman, in r²SCAN+rVV10 without spin, by our plane-wave PAW DFT code. That relaxed the cell's atoms again at its volume, to 0.003 eV/Å, and found its force constants by perturbation theory, at 300 eV and Γ. They were interpolated to 4×4×4 wavevectors, with the long-ranged forces of the Born charges. A mode's diffusivity sums its couplings to the others by the heat flux, and we gave that sum's delta function a Gaussian's standard deviation of 0.36 meV, which is four spacings of the lower half of the modes. The modes have Bose–Einstein statistics, and the structure is frozen at every temperature. Anharmonicity, the long free paths of sound waves, any electrons' heat and a film's interfaces are left out.", "known_error": "It usually reads low, and it failed its check on changes. For about 35 chalcogenide glasses and films at room temperature, it gave a median of about 0.75 of the measured value, and 0.6 to 1.15 for eight in ten. Most bulk selenides read about 0.7, as did Ge₂Sb₂Te₅, the best-measured film, while one laboratory's films and two Te-rich glasses mostly read high. It followed the changes among bulk Ge–Ga–Se glasses, but among like tellurides it did worse than assuming none. Other temperatures are unchecked, and many such glasses soften or crystallise below 600 K.", "at_300_k_w_per_m_k": 0.129, "along_x_y_and_z_at_300_k_w_per_m_k": [0.13, 0.0996, 0.158], "by_temperature_w_per_m_k": {"100 K": 0.119, "150 K": 0.125, "200 K": 0.127, "250 K": 0.129, "300 K": 0.129, "400 K": 0.13, "500 K": 0.13, "600 K": 0.131}}, "dielectric_response": {"method": "Perturbation theory in r²SCAN+rVV10 by our DFT code, on one shifted k-point, with the ions' part from the harmonic modes at Γ. One soft mode can dominate that part in a cell.", "known_error": "These weren't checked against measurements, and defect levels in a quenched cell's gap can inflate them. In 99 chalcogenide cells the electronic constant was a median 6% above that of a method in VASP, and the static one 9%.", "electronic_dielectric_constant": 7.18, "static_dielectric_constant": 8.89, "mean_born_charges_e": {"As": 1.71, "Ge": 2.37, "Sb": 2.1, "Se": -0.5}}, "run_times": ["r²SCAN+rVV10 relaxation, perturbation theory with a field and Allen–Feldman sums in our DFT code (100 atoms): 1,162 s on 16 vCPUs (AMD EPYC)."]}